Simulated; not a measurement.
{"formula": "BaBiSbO6", "space_group": "P-31c", "property": "point defect", "of": {"defect": "Co on Bi's site"}, "method": {"name": "HSE06 supercell at one k-point, with the atoms held where r²SCAN left them after a search in PBEsol, and corrected for its size", "program": "VASP 6.6.1, with our DFT code for the band gap and the permittivities, and pydefect 0.10.1 for the correction", "known_error": "Twelve levels of V to Ni in five semiconductors, none an oxide or halide, lay 0.2 eV too near the valence band on average and up to 0.75."}, "notes": ["Charges from +4 to −4 were calculated, in a supercell of 54 atoms whose images lie 9.5 Å apart. There, at one mean-value k-point, away from Γ, VASP relaxed 41 defect structures with PBEsol, and then, with r²SCAN, the best at each charge that the defect held. A relaxation stops, often at its first step in the second functional, once it is predicted to gain under 4 meV more in the first or 8 meV in the second, and that gain is counted. One that runs out of steps may have up to 50 meV left. The size correction (after Kumagai and Oba) uses a static permittivity of 8.1 to 11.6 by axis.", "The remaining notes are on the crystal's structure and ground state.", "The gap in r²SCAN is typically 20 to 30% too narrow, by our tests."], "caution": "Some of these results are doubtful; see the notes after them.", "structure": {"cell": {"a": 5.469, "c": 11.574}, "sites": [["Ba", "2b", 0, 0, 0], ["Bi", "2c", "1/3", "2/3", 0.25], ["Sb", "2d", "2/3", "1/3", 0.25], ["O", "12i", 0.0149, 0.39, 0.6507]], "relaxed_in": "r²SCAN", "starting_structure": "a calculated one from the Alexandria database"}, "values": {"stable_charges": null, "transition_levels": null}, "ground_state": {"method": "r²SCAN", "program": "our DFT code", "energy_above_hull_meV_per_atom": 3, "magnetic_order": "none"}, "notes_on_the_results": {"notes": ["VASP then ran HSE06 on nine of the defect's structures and on the perfect cell, with the atoms held. Those are the states that were stable in r²SCAN or might become so, with any other spin that lay lowest in PBEsol but that neither of the two could hold, and the hybrid hasn't tested any other charge. The valence-band top is the perfect cell's highest level, moved by r²SCAN's step from its k-point to the true top, and the gap of 3.4 eV is HSE06's by our DFT code. These values leave out spin–orbit coupling, which widens the ground state's gap by 0.03 eV.", "Its levels in HSE06 aren't settled, since not every run finished soundly.", "Counting from the valence-band top, the study from r²SCAN's energies, in the same gap, has (+1/0) at 1.15 eV; (0/−1) at 2.30 eV.", "These further numbers aren't settled. States at a charge of +2, −3 and −4 aren't counted, since a carrier is held only weakly or loosely, and a distortion that wasn't calculated might trap it. If they are counted, then by HSE06's own states, at +2, +1, 0, −1, −2, −3 and −4, (+2/0) lies 0.50 eV above the valence-band top, (0/−1) lies 1.65 eV below the conduction-band bottom, (−1/−2) lies 0.19 eV below the conduction-band bottom, the uncounted state at a charge of −4 misses being stable by 0.13 eV and the uncounted state at a charge of −3 misses being stable by 0.04 eV. The energy of so spread an electron depends on the cell. At its one k-point, the perfect crystal's lowest empty level lies 0.33 eV above the conduction-band bottom, and the electron gains up to 0.15 eV by exchange with itself. The energy of so spread a hole depends on the cell. At its one k-point, the perfect crystal's highest filled level lies 0.04 eV below the valence-band top, and the hole gains up to 0.15 eV by exchange with itself."]}, "run_times": {"this_property": ["Our DFT code, r²SCAN single point (18 atoms, 48 k-points): 9 s on 4 vCPUs (AMD EPYC).", "Our DFT code, HSE06 single point with band energies (18 atoms, 48 k-points, bands at 1 k-point): 61 s on 16 vCPUs (AMD EPYC).", "Our DFT code, r²SCAN single point with band energies (18 atoms, 75 k-points, bands at 4 k-points): 12 s on 4 vCPUs (AMD EPYC).", "Our DFT code, r²SCAN DFPT Γ-point phonons, permittivity and Born charges with their ground state (18 atoms, 75 k-points, further k-points of its own for the field's response): 55 s on 16 vCPUs (AMD EPYC).", "pydefect, finite-size charge corrections, 55 runs: 2 to 3 s each on 4 vCPUs, summing to 2.1 min.", "Its runs, timed or not, include those on the perfect crystal, and the semilocal search for the defect's structures."]}}